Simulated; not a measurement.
{"formula": "MgNi2Ge2", "space_group": "I4/mmm", "property": "relaxed structure and formation energy", "method": {"name": "r²SCAN", "program": "dft", "known_error": "On alloys and other crystals with few anions or none in our tests, it missed measured formation enthalpies by 0.05 eV per atom and volumes by 1.5% on average. Its competing phases and elements may have used any of our builds. Put on one zero, their energies agreed within 0.13 meV per atom in nine of ten, but about one magnetic run in fifty ended in another state."}, "notes": ["A learned potential took the relaxation's first steps, and DFT finished it. No distortion of lower symmetry was looked for, except any that an order of spins or orbitals brings, so the crystal may be unstable against one.", "The hull is built from a list of measured and predicted phases of these elements, in the same method. Most of those were relaxed by a learned potential and then loosely by DFT, which in a few left the potential's cell as it was.", "In our tests the cohesive energies of 22 transition metals missed by 0.4 eV per atom on average, and a compound carries its elements' errors in proportion.", "The states at the Fermi level are averaged over about 0.1 eV.", "The formation energy is relative to hcp Mg, ferromagnetic fcc Ni and diamond Ge.", "Our list of phases has no other structure of this formula, so none was compared."], "values": {"formation_energy_eV_per_atom": -0.226, "energy_above_hull_meV_per_atom": 101, "cohesive_energy_eV_per_atom": 3.98, "band_gap_eV": 0.0, "states_at_fermi_level_per_eV_per_atom": 0.52, "unenhanced_sommerfeld_coefficient_mJ_per_K2_per_mol_of_atoms": 1.22, "density_g_per_cm3": 6.31, "volume_Å3_per_atom": 15.1, "magnetic_order": "none", "dimensions_of_bonding": 3, "is_polar": false, "nearest_neighbours_Å": {"Ni–Ge": 2.32, "Mg–Ge": 3.02}, "neighbours": {"Mg": "8 Ge at 3.02 Å and 8 Ni at 3.15 Å", "Ni": "4 Ge at 2.32 Å, 4 Ni at 2.76 Å and 4 Mg at 3.15 Å", "Ge": "4 Ni at 2.32 Å, 1 Ge at 2.43 Å and 4 Mg at 3.02 Å"}, "shortest_distances_of_other_pairs_Å": {"Mg–Mg": 3.91}, "lowest_mixture_of_other_formulas": [{"formula": "Mg4Ni7Ge6", "space_group": "Im-3m", "share_of_atoms": 0.85, "formation_energy_eV_per_atom": -0.354, "structure_is_by_analogy": true}, {"formula": "NiGe", "space_group": "Pnma", "share_of_atoms": 0.1, "formation_energy_eV_per_atom": -0.263, "structure_is_from": "the Materials Project"}, {"formula": "Ge", "share_of_atoms": 0.05}], "energy_above_that_mixture_meV_per_atom": 101}, "structure": {"cell": {"a": 3.905, "c": 9.898}, "sites": [["Mg", "2a", 0, 0, 0], ["Ni", "4d", 0, 0.5, 0.25], ["Ge", "4e", 0, 0, 0.3772]], "relaxed_in": "r²SCAN", "before_relaxation": {"source": "a calculated one from the Alexandria database", "space_group": "I4/mmm", "cell": {"a": 3.967, "c": 9.929}, "sites": [["Mg", "2a", 0, 0, 0], ["Ni", "4d", 0, 0.5, 0.25], ["Ge", "4e", 0, 0, 0.3767]]}}, "notes_on_the_results": {"notes": ["The relaxed crystal is itself among the listed phases, one built by analogy with a form of CaNi₂Ge₂.", "No lower state came from starting with parallel or opposed spins."]}, "run_times": {"relaxation_and_ground_state": ["The learned potential PET-OMat, first guess at the structure, which DFT may not use (5 atoms): 14 s on 4 vCPUs (AMD EPYC).", "r²SCAN single point, 11 runs: from 6 s (5 atoms, 400 k-points, light settings) to 21 s (10 atoms, 200 k-points, spin-polarised, light settings) on 4 vCPUs (Intel Xeon), summing to 2.2 min.", "r²SCAN relaxation, 2 runs (5 atoms): 18 s (512 k-points, 5 steps) and 20 s (1,125 k-points, 6 steps) on 4 vCPUs (Intel Xeon).", "r²SCAN single point with band energies (5 atoms, 576 k-points, bands at 284 k-points): 24 s on 4 vCPUs (Intel Xeon).", "Together these used 14 vCPU-minutes."]}}